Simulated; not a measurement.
{"formula": "PbNi3(P2O7)2", "space_group": "P2_1/c", "property": "altermagnetism and spin splitting", "method": {"name": "r²SCAN+U (U = 2.4 eV on Ni)", "program": "dft", "known_error": "Its classing of a given order agreed with a second analysis for all 137 antiferromagnets in our tests, and r²SCAN overstated the largest splitting by 40% in the one metal that we set against photoemission (Yang et al., arXiv:2405.12575)."}, "notes": ["The remaining notes are on the crystal's structure and ground state.", "In our tests on oxides of divalent Mn or Ni, the gap in r²SCAN with a U was mostly too narrow, by up to 1.8 eV.", "r²SCAN+U can choose the wrong magnetic order, or give one to a crystal that really has none."], "structure": {"cell": {"a": 7.443, "b": 7.697, "c": 9.482, "beta": 112.26}, "sites": [["Pb", "2a", 0, 0, 0], ["Ni", "2b", 0.5, 0, 0], ["Ni", "4e", 0.3169, 0.1257, 0.4744], ["P", "4e", 0.1038, 0.0582, 0.7001], ["P", "4e", 0.3892, 0.7032, 0.1942], ["O", "4e", 0.1011, 0.5227, 0.8101], ["O", "4e", 0.1269, 0.1776, 0.5814], ["O", "4e", 0.1815, 0.6297, 0.178], ["O", "4e", 0.2333, 0.1187, 0.8631], ["O", "4e", 0.3478, 0.624, 0.6121], ["O", "4e", 0.4736, 0.5745, 0.1135], ["O", "4e", 0.5016, 0.2101, 0.1338]], "relaxed_in": "r²SCAN+U (U = 2.4 eV on Ni)", "starting_structure": "a calculated one from the Materials Project"}, "values": {"is_altermagnet": true, "largest_spin_moment_within_a_sphere_μB": 1.74, "wave_type": "d", "mean_splitting_in_the_top_1_eV_of_filled_states_eV": 0.016, "mean_splitting_in_the_bottom_1_eV_of_empty_states_eV": 0.007, "largest_splitting_in_those_filled_states_eV": 0.09, "is_clearly_below_other_sorts_of_order": true, "best_other_order_less_best_altermagnet_meV_per_magnetic_atom": 0.7}, "ground_state": {"method": "r²SCAN+U", "program": "dft", "energy_above_hull_meV_per_atom": 0, "magnetic_order": "antiferromagnetic"}, "notes_on_the_results": {"notes": ["In the calculated order, spins are parallel out to 3.23 Å, and opposed in all of the Ni1–Ni2 pairs at 4.74 Å and in none at 4.99 Å. An element's sites are numbered as they come in the structure. The real crystal's pattern can be another.", "It is an altermagnet, of d-wave type. No translation or inversion takes one spin's atoms to the other's, but a twofold screw rotation does. So the two spins' bands are split, with a sign that changes across two surfaces through Γ. Of the orders that were searched, the best that isn't an altermagnet lies 0.7 meV per Ni higher. That compares the best order of each sort on the structure and k-points of the search's rougher runs, and so leaves out what each gains by relaxing. An order that alternates from cell to cell is no altermagnet. For each of the 7 distinct ways to double the cell, the one that is most like this order was also run, with no atom moved from this order's own relaxed structure. The lowest of those, which alternates across the (1 0 −1) planes, lies 0.8 meV per Ni higher. The energy that is given for the best other order counts the lowest of the doubled cells too.", "The splittings leave out spin–orbit coupling, and are between each band and the same band of the other spin at its k-point. A mean splitting is over a mesh of 251 k-points that is skewed to keep off the planes where symmetry allows no splitting. The largest splitting found in the top 1 eV of the filled states is 0.090 eV, between −0.87 and −0.78 eV from the valence top, at a point near k = (0.42, 0.3, 0.25). Bands are paired in order of energy, which understates a splitting where they cross. Here k is in the reciprocal axes of the conventional cell."]}, "run_times": {"this_property": ["r²SCAN+U single point with band energies (44 atoms, 80 k-points, bands at 125 k-points, spin-polarised): 2.3 min on 16 vCPUs (AMD EPYC).", "r²SCAN+U single point, 8 runs (spin-polarised): from 41 s (44 atoms, 48 k-points) to 1.9 min (88 atoms, 24 k-points) on 16 vCPUs (AMD EPYC), summing to 11 min.", "Together these used 3.4 vCPU-hours."]}}